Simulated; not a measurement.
{"formula": "Rb2UPuSe6", "space_group": "Fm-3m", "property": "orbital make-up of the electronic states", "method": {"name": "r²SCAN+rVV10, with Löwdin's projections of the states", "program": "our DFT code", "known_error": "In our tests on 61 crystals, our DFT code and VASP agreed within 0.05 eV on a centre and 1 point on a share nine times in ten, but another choice of orbitals often changes a share by 10 to 60% of itself, and typically moves a centre by 0.1 eV, or by 0.3 for an early metal's d and 0.7 for a metal's p."}, "notes": ["Our DFT code projects the states on free atoms' orbitals, made orthogonal by Löwdin's method, and our own script averages over energy, so counts and shares are approximate.", "A shell's centre is the mean energy of the middle 80% of its filled states, over all its element's atoms, and its marks are the means around their 10% and 90% points. Its count includes its share of the bonds, so a formally empty shell has one too.", "Energies are from the Fermi level, and states are counted down to −12 eV, or −17 for Rb 4p, U 6d, Pu 6d and Se 4p. A shell may have gaps between its marks, so its centre is a mean and needn't be a level. Weight in a distant band can pull a mark far out, and the centre too.", "In reality the 5f states of U and Pu are much changed by spin–orbit coupling and by correlation, which are left out, so their figures are only a rough guide.", "Densities of states are of both spins, and are converged to about 5%, except beside narrow peaks and in dips. Those at the Fermi level are averaged over about 0.1 eV, so beside a steep edge they take in its tail.", "The empty d shell of Rb isn't projected on, though those of Ca, Sr and Ba are. So the other atoms' figures take in part of that weight, and can read up to about a fifth higher than they would beside one of those three.", "The rest of the states lies in shells that aren't named, such as most elements' outer s, or in no orbital, as between the atoms. Most metals' empty p shells aren't projected on, so their neighbours' counts and shares take in part of that weight.", "The d shells of U and Pu are wide enough to take in part of the neighbours' states, so their weight in the filled states and at the Fermi level can be too high.", "These states are calculated without spin–orbit coupling, which would split Rb 4p and Se 4p.", "The remaining notes are on the crystal's structure and ground state.", "A partly filled 5f shell has several states in r²SCAN, and a calculation can end in one that is up to 0.1 eV per atom above the lowest, with another gap and another ranking of the magnetic orders.", "The ground state's moments on uranium and plutonium are the spins alone, without the orbital moments that spin–orbit coupling brings. The real moments on uranium and plutonium, and their order, may be quite different, or they may vanish.", "r²SCAN puts the filled 5f levels of uranium and plutonium too high and the empty ones too low, which can close a gap, and then makes its magnetic order unreliable.", "r²SCAN+rVV10 can give a metal moments that are too large, or that the real one lacks, and can choose the wrong order."], "caution": "The crystal's structure or ground state is in some doubt; see the notes after the results.", "values": {"filled_shells": {"Rb 4p": {"electrons_per_atom": 6.0, "centre_eV": -10.81, "lower_mark_eV": -10.9, "upper_mark_eV": -10.8}, "U 6d": {"electrons_per_atom": 2.9, "centre_eV": null, "lower_mark_eV": null, "upper_mark_eV": -2.2}, "U 5f": {"electrons_per_atom": 2.9, "centre_eV": -1.64, "lower_mark_eV": -2.5, "upper_mark_eV": -0.8}, "Pu 6d": {"electrons_per_atom": 2.5, "centre_eV": null, "lower_mark_eV": null, "upper_mark_eV": -1.9}, "Pu 5f": {"electrons_per_atom": 5.1, "centre_eV": -1.71, "lower_mark_eV": -2.5, "upper_mark_eV": -0.7}, "Se 4p": {"electrons_per_atom": 4.4, "centre_eV": -2.2, "lower_mark_eV": -3.5, "upper_mark_eV": -0.8}}, "states_at_the_fermi_level_per_eV_per_atom": 0.31, "mean_states_per_eV_per_atom_in_ranges_from_the_fermi_level": {"−1.5 to 0 eV": 0.66, "−0.3 to 0 eV": 0.27, "0 to 0.3 eV": 0.61, "0 to 1.5 eV": 1.11}, "shares_at_the_fermi_level_percent": {"Pu 5f": 61, "Se 4p": 20, "U 5f": 17, "U 6d": 1, "the rest": 1}, "states_at_the_fermi_level_per_eV_per_atom_of_its_element": {"U 6d": 0.016, "U 5f": 0.53, "Pu 6d": 0.011, "Pu 5f": 1.9, "Se 4p": 0.1}}, "structure": {"cell": {"a": 10.86}, "sites": [["Rb", "8c", 0.25, 0.25, 0.25], ["U", "4a", 0, 0, 0], ["Pu", "4b", 0.5, 0.5, 0.5], ["Se", "24e", 0.245, 0, 0]], "relaxed_in": "r²SCAN+rVV10", "starting_structure": "a calculated one from the Alexandria database"}, "ground_state": {"method": "r²SCAN+rVV10", "program": "our DFT code", "energy_above_hull_meV_per_atom": 101, "magnetic_order": "ferromagnetic"}, "notes_on_the_results": {"notes": ["Part of U 6d lies far down, among the s bands, which pull its lower mark down to −12.5 eV, and can pull its centre too, which comes out at −4.52 eV, so neither is given as a value.", "Part of Pu 6d lies far down, among the s bands, which pull its lower mark down to −12.4 eV, and can pull its centre too, which comes out at −4.49 eV, so neither is given as a value.", "Within 1.5 eV of the Fermi level the density of states, per eV and atom and averaged over about 0.1 eV, is highest (1.84) at +0.45 eV. It stays above half of that from +0.28 to +1.33 eV. Within 1.5 eV of the Fermi level it is lowest (0.22) at the upper end of that range.", "The remaining notes are on the crystal's structure and ground state.", "A distortion to a lower symmetry strains the crystal by up to 0.5% and shifts atoms by up to 0.01 Å, which is averaged out in the structure that is given."]}, "run_times": {"this_property": ["Our DFT code, r²SCAN+rVV10 single point with density of states (10 atoms, 7×7×7 k-mesh, 12×12×12 k-mesh for the density of states, spin-polarised): 3.5 min on 16 vCPUs (Intel Xeon)."]}}